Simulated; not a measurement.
{"formula": "KFe2Se3", "space_group": "Cmcm", "property": "lattice thermal conductivity", "of": {"temperature_K": 600}, "method": {"name": "the phonons' Boltzmann equation with three-phonon, four-phonon and isotope scattering but none by spins, and wave-like tunnelling between branches, on forces from r²SCAN", "program": "The DFT code, phono3py 4.13 and FourPhonon 1.3, with our own scripts for the force constants", "known_error": "In our tests near 300 K, some in PBEsol, crystals that were too anharmonic for this method or had imaginary modes came out at 0.3 to 4 times the measured value."}, "notes": ["The crystal is taken as perfectly ordered, and any mixing of its elements on one kind of site, as in a solid solution, would usually lower the conductivity, and greatly if their masses differ widely.", "An element's sites are numbered in the order in which the structure lists them.", "Wavevectors q are in the reciprocal axes of the conventional cell. After ≡ comes the shortest equivalent one.", "The remaining notes are on the crystal's structure and ground state.", "r²SCAN can choose the wrong magnetic order, or give one to a crystal that really has none."], "caution": "Some of these results are doubtful; see the notes after them.", "values": {"conductivity_W_per_m_K": null}, "structure": {"cell": {"a": 9.346, "b": 11.753, "c": 5.694}, "sites": [["K", "4c", 0, 0.1664, 0.25], ["Fe", "8e", 0.355, 0, 0], ["Se", "4c", 0, 0.6227, 0.25], ["Se", "8g", 0.2185, 0.8849, 0.25]], "relaxed_in": "r²SCAN", "starting_structure": "a calculated one from the Materials Project"}, "ground_state": {"method": "r²SCAN", "program": "dft", "energy_above_hull_meV_per_atom": 0, "magnetic_order": "antiferromagnetic"}, "notes_on_the_results": {"notes": ["The conductivity isn't settled, since in displacements as large as thermal motion's at 600 K the cubic forces are 30.7% of the harmonic ones, and we trust force constants of the lattice at rest only up to 30%. The fitted force constants give no imaginary phonon.", "Its phonons' widths are on average 23.2% of their frequencies, counting none as over 100%, where we trust this perturbation theory only up to 8%. Without four-phonon scattering, whose calculated rates are unsure once they are so high, the mean width would be 7.0%. The solution itself came to 0.31 W/(m K), as a mean over directions. That and the figures below may be far off, and count as no values. In our tests, crystals that were too anharmonic mostly came out at 0.4 to 0.9 times their measured conductivities, but CuI at 4 times. The force constants were fitted to the forces in 58 randomly displaced supercells, with Born charges found by perturbation theory with PBEsol+U, on the crystal as relaxed in that, with a U of 3.5 eV on Fe.", "By direction, the solution came to 0.19 W/(m K) along a, 0.13 along b and 0.61 along c.", "The forces are those of the antiferromagnetic state that was calculated, at 0 K. Its spins then have less symmetry than the crystal, so the fit averages the force constants over their domains, and misses the harmonic forces by 0.4%. Heat that the spins carry is left out, and so is their scattering of phonons. That scattering would lower the lattice's part, above all where the spins are disordered. In our test at 300 K, MnF₂, MnO and MnTe, and NiO and Fe₂O₃ with a U, came out at 0.7 to 1.4 times their measured conductivities, but Cr₂O₃ at 3.4 times.", "The heat capacity is 1.57 MJ/(m³ K). In displacements as large as classical thermal motion's, the cubic forces are 31% of the harmonic ones. The strongest bonds set that figure, which says little of a loosely held atom. Over all the modes, most of which carry little heat, the phonons' widths are on average 23.2% of their frequencies, and would be 7.0% without four-phonon scattering. Four-phonon collisions make 44% of the scattering of those that carry the heat.", "Half of the heat is carried by phonons below 95 cm⁻¹, and nine tenths below 251, in a spectrum that reaches 316. Half is carried by free paths of over 0.96 nm, in modes that hold 5.1% of the heat capacity. Half is carried by phonons that are faster than 1.2 km/s, and half by those that live longer than 0.88 ps. These medians follow whichever modes still carry the heat, so more scattering can raise them. Those figures are of the mean over directions. In the worst one, half of the heat is carried by modes that hold 0.15% of the heat capacity, and the carriers' velocities have a median component that way of 1.0 km/s, and their lifetimes a median of 2.0 ps. In the best, those are 5.5%, 1.1 km/s and 0.77 ps.", "By frequency, in steps of 50 cm⁻¹ from zero, the shares of the heat are 39, 13, 20, 11, 7 and 8%, with 2% above 300. By branch, counted from the lowest at each wavevector, the first 6 carry 9, 15, 4, 11, 0 and 1%, and the other 30 together 60%.", "These are the 8 modes with the largest shares of the heat on this mesh of 770 wavevectors, each with its number of equivalent wavevectors, its frequency, speed and lifetime, and their joint share: branch 4 at q = (0, 1/5, 1/11), ×4, 22 cm⁻¹, 3.4 km/s, 4.4 ps, 3.1%; branch 2 at q = (0, 1/5, 1/11), ×4, 13 cm⁻¹, 1.8 km/s, 5.4 ps, 1.1%; branch 2 at q = (1/7, 1/5, 0), ×4, 10 cm⁻¹, 1.3 km/s, 9.8 ps, 1.0%; branch 2 at q = (1/7, 0, 1/11), ×4, 14 cm⁻¹, 1.8 km/s, 5.1 ps, 1.0%; branch 4 at q = (1/7, 1/5, 1/11), ×8, 25 cm⁻¹, 2.7 km/s, 1.2 ps, 0.9%; branch 2 at q = (1/7, 1/5, 1/11), ×8, 17 cm⁻¹, 1.7 km/s, 2.8 ps, 0.9%; branch 1 at q = (0, 0, 1/11), ×2, 6 cm⁻¹, 1.1 km/s, 19 ps, 0.9%; branch 1 at q = (0, 1/5, 0), ×2, 6 cm⁻¹, 1.1 km/s, 19 ps, 0.8%. The modes nearest Γ also stand for the longer waves that the mesh misses, so their shares, and those of the lowest frequencies, depend on the mesh. The four-phonon rates are sampled at random, so the lifetime and share of a mode that is scattered mostly that way can be far off.", "It would be 93% higher without four-phonon scattering, 1% higher with one isotope of each element, and 1% lower by relaxation times, which treat every collision as resisting the flow. The rise without four-phonon scattering is more than those collisions' share suggests, partly since it rests on modes with little other scattering, which are sampled coarsely. Tunnelling between modes gives 41% of it, or 0.13 W/(m K), which is left out of the shares of the heat above. Our own correction for the longest sound waves, which phono3py's mesh samples poorly, gives 3% of the conductivity. In grains of 100 nm, whose walls scatter every phonon, it is 0.30 W/(m K), or 97% as much. That includes 0.13 W/(m K) of tunnelling, which was calculated again with the walls' scattering added to the modes' widths. Of the heat in those grains, tunnelling aside, half is carried below 96 cm⁻¹ and nine tenths below 252, and the lowest three branches carry 27%. With tunnelling, the conductivity within such a grain is 0.18 W/(m K) along a, 0.13 along b and 0.60 along c. Tunnelling isn't calculated again for the mean values without four-phonon scattering and with one isotope of each element, but is held at 0.13 W/(m K).", "By the fitted force constants, the lowest optical mode at Γ is 19 cm⁻¹, with 89% of its kinetic energy on Se (79% on Se2) and 11% on Fe; and the lowest mode of the waves that double the cell, at the zone-boundary point q = (1, 0, 0) ≡ (0, 1, 0), is 18 cm⁻¹, with 89% of its kinetic energy on Se (83% on Se2). Under 40 cm⁻¹ the fit can be off by tens of cm⁻¹, and can hide a weak instability. A mode can be low because its atoms are heavy, so these shares needn't show which atom is held most loosely.", "At 600 K its phonons are strongly damped. Heat then also shifts their frequencies, which is left out, and can change the value by a third or more.", "A separate calculation of its harmonic spectrum, by frozen waves, found no imaginary mode at its own wavevectors.", "The remaining notes are on the crystal's structure and ground state.", "Without a U, the gap in r²SCAN of a compound with moments on an open d shell can be several times too narrow."]}, "run_times": {"this_property": ["Drawing of randomly displaced supercells: 2 s on 4 vCPUs (AMD EPYC).", "r²SCAN single point, 62 runs (spin-polarised): from 22 s (96 atoms, 2 k-points) to 2.3 min (120 atoms, 6 k-points) on 16 vCPUs (AMD EPYC), summing to 75 min.", "PBEsol+U single point (24 atoms, 18 k-points, spin-polarised): 29 s on 4 vCPUs (AMD EPYC).", "PBEsol+U single point (24 atoms, 64 k-points, spin-polarised): 18 s on 16 vCPUs (AMD EPYC).", "PBEsol+U relaxation, 2 runs (24 atoms, spin-polarised): 17 s (36 k-points, 2 steps) and 19 s (18 k-points, 6 steps) on 16 vCPUs (AMD EPYC).", "PBEsol+U single point with band energies, 3 runs (24 atoms, 64 k-points, spin-polarised): from 27 s (bands at 16 k-points) to 69 s (bands at 93 k-points) on 16 vCPUs (AMD EPYC), summing to 2.1 min.", "PBEsol+U DFPT permittivity and Born charges with their ground state (24 atoms, 50 k-points, further k-points of its own for the field's response, spin-polarised): 3.6 min on 16 vCPUs (AMD EPYC).", "phono3py and FourPhonon, phonon Boltzmann transport with three-phonon scattering and randomly sampled four-phonon processes, after a fit of force constants to given forces (12 atoms, 770 three-phonon q-points): 4.0 min on 16 vCPUs (AMD EPYC).", "Together these used 23 vCPU-hours."]}}